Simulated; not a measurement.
{"series": "Wet etching of Ge(SiH₃)₂(OH)–SiH₃, with 3 further water molecules", "what_changes": "the etchant", "about": "These values are gathered from the members' own records, and the series may have further members that aren't given here. A pair of members is compared in the methods that have both. The methods disagree on it if two put it in opposite orders, each by more than any stated margin, and it's otherwise too close to tell if one is within that margin. Signs are counted likewise. A percentage is null where the mean size is within the margin. Agreement between methods doesn't show that they're right.", "quantities": [{"quantity": "the free-energy barrier at 25 °C, in kJ/mol, as the largest rise from the separate reactants, their complex or an intermediate", "methods_and_checks": ["Each cluster is a free molecule, whose name gives the bond that breaks after a dash, or as atoms 1 and 2 of its SMILES, and one step's rate isn't a film's etch rate. The functionals' values are def2-TZVPD single points by PySCF 2.15.1, in SMD water unless another continuum is named, on B3LYP-D4's structures, which a learned potential proposed, and with B3LYP-D4's vibrations. Any CCSD(T) is Psi4 1.11's DLPNO, with MP2's correction to the basis limit and ωB97M-V's solvation. The separate reactants are the cluster alone, and the etchant with its waters, each at 1 mol/L but for water, which is pure. Every method's barrier is along the path whose top is the lowest found by ωB97M-V, though it may start from a minimum beside that path, and every method's highest free energy is on that same path, which needn't be the lowest by the other methods. These calculations missed their check against measurements. ωB97M-V's barriers are 13 kJ/mol (17%) off on average for molecules in water, and order 49 of 53 clearly different pairs rightly, but its differences are about as far off as the measured ones are large. Against films' etch rates it's 27 kJ/mol (30%) off for Si, Ge and their compounds, and 44 (54%) too low for metals' oxides. It orders only 24 of 35 clear pairs of films rightly, and wrongly makes nitride faster than silica in dilute HF, and Ge slower than Si in H₂O₂.", {"for": ["OH⁻", "H₃O⁺ (hydrolysis)", "water, helped by H₃PO₄", "water, helped by NH₃", "OH⁻ with N(CH₃)₄⁺"], "about": "Water's own path also runs in such a bath, so a barrier above water's doesn't mean that this etchant slows the step."}, {"for": ["H₃O⁺ (hydrolysis)"], "about": "H₃O⁺ has to stay beside the bond, and one of its own few waters attacks, so its barrier is probably higher than in a bath. "}, {"for": ["HF with H₃O⁺", "F⁻ with NH₄⁺", "HF₂⁻ with NH₄⁺", "OH⁻ with N(CH₃)₄⁺", "H₂O₂ with HF, as an oxidant", "H₂O₂ with F⁻, as an oxidant", "H₂O₂ with NH₃, as an oxidant", "H₂O₂ with HCl, as an oxidant", "peracetic acid with HF, as an oxidant", "H₂SO₅, as an oxidant"], "about": "The etchant's parts start together, and the cost of bringing them together from a dilute bath is left out."}, {"for": ["H₂O₂, as an oxidant", "HO₂⁻, as an oxidant", "peracetic acid, as an oxidant", "H₂O₂ with HF, as an oxidant", "H₂O₂ with F⁻, as an oxidant", "H₂O₂ with NH₃, as an oxidant", "H₂O₂ with HCl, as an oxidant", "peracetic acid with HF, as an oxidant", "H₂SO₅, as an oxidant"], "about": "In our oxidations by peroxides, ωB97M-V is on average 14 kJ/mol (about 12% of the barrier) above CCSD(T) at 100 highest saddles whose O–O is over 1.7 Å, by up to 49, but on average level with it at 292 shorter ones. So a barrier with a long O–O is probably too high, and its choice between two mechanisms with unlike O–O lengths is unreliable."}, {"for": ["H₂O₂, as an oxidant", "HO₂⁻, as an oxidant", "peracetic acid, as an oxidant", "H₂O₂ with HF, as an oxidant", "H₂O₂ with F⁻, as an oxidant", "H₂O₂ with NH₃, as an oxidant", "H₂O₂ with HCl, as an oxidant", "peracetic acid with HF, as an oxidant", "H₂SO₅, as an oxidant", "ClO⁻, as an oxidant"], "about": "The products' complex is the lowest oxidised form that was found, which may lie further steps beyond the last saddle."}, {"for": ["ClO⁻, as an oxidant"], "about": "The search sought only the transfer of the oxidant's O, and not of its Cl, which may be much faster."}], "members": [{"member": "water", "note": "Direct.", "ωB97M-V": 164.1, "PBE0-D3(BJ)": 159.8, "r²SCAN-D4": 158.4, "LC-ωPBE-D3(BJ)": 174.6, "ωB97M-V in C-PCM": 170.7}, {"member": "OH⁻", "note": "Direct.", "ωB97M-V": 87.4, "PBE0-D3(BJ)": 92.4, "r²SCAN-D4": 90.1, "LC-ωPBE-D3(BJ)": 105.9, "ωB97M-V in C-PCM": 84.3}, {"member": "H₃O⁺ (hydrolysis)", "note": "Direct.", "ωB97M-V": 181.1, "PBE0-D3(BJ)": 176.8, "r²SCAN-D4": 174.4, "LC-ωPBE-D3(BJ)": 191.1, "ωB97M-V in C-PCM": 188.6}, {"member": "HF", "note": "Direct.", "ωB97M-V": 157.8, "PBE0-D3(BJ)": 156.0, "r²SCAN-D4": 150.0, "LC-ωPBE-D3(BJ)": 169.2, "ωB97M-V in C-PCM": 166.7}, {"member": "F⁻", "note": "Associative.", "ωB97M-V": 142.2, "PBE0-D3(BJ)": 145.3, "r²SCAN-D4": 140.8, "LC-ωPBE-D3(BJ)": 160.3, "ωB97M-V in C-PCM": 136.0}, {"member": "HF₂⁻", "note": "Direct. Its record lists a doubt.", "ωB97M-V": 157.1, "PBE0-D3(BJ)": 159.6, "r²SCAN-D4": 149.4, "LC-ωPBE-D3(BJ)": 173.0, "ωB97M-V in C-PCM": 163.0}, {"member": "HF with H₃O⁺", "note": "Direct. Its zero leaves out the coming together of HF and H₃O⁺ from a dilute bath, whose free energy is +21 kJ/mol by ωB97M-V at 1 mol/L, from three waters round each.", "ωB97M-V": 162.9, "PBE0-D3(BJ)": 163.5, "r²SCAN-D4": 159.9, "LC-ωPBE-D3(BJ)": 177.2, "ωB97M-V in C-PCM": 171.1}, {"member": "F⁻ with NH₄⁺", "note": "Direct. Its zero leaves out the coming together of F⁻ and NH₄⁺ from a dilute bath, whose free energy is −6 kJ/mol by ωB97M-V at 1 mol/L, from three waters round each. Its record lists a doubt.", "ωB97M-V": 156.8, "PBE0-D3(BJ)": 158.1, "r²SCAN-D4": 157.3, "LC-ωPBE-D3(BJ)": 176.9, "ωB97M-V in C-PCM": 150.7}, {"member": "HF₂⁻ with NH₄⁺", "note": "Direct. Its zero leaves out the coming together of HF₂⁻ and NH₄⁺ from a dilute bath, whose free energy is +11 kJ/mol by ωB97M-V at 1 mol/L, from three waters round each.", "ωB97M-V": 154.7, "PBE0-D3(BJ)": 154.2, "r²SCAN-D4": 151.9, "LC-ωPBE-D3(BJ)": 170.8, "ωB97M-V in C-PCM": 156.9}, {"member": "water, helped by H₃PO₄", "note": "Direct.", "ωB97M-V": 174.2, "PBE0-D3(BJ)": 162.8, "r²SCAN-D4": 160.1, "LC-ωPBE-D3(BJ)": 177.9, "ωB97M-V in C-PCM": 181.6}, {"member": "water, helped by NH₃", "note": "Associative.", "ωB97M-V": 126.1, "PBE0-D3(BJ)": 117.2, "r²SCAN-D4": 114.3, "LC-ωPBE-D3(BJ)": 130.3, "ωB97M-V in C-PCM": 130.1}, {"member": "OH⁻ with N(CH₃)₄⁺", "note": "Associative. Its zero leaves out the coming together of C₄H₁₂N⁺ and OH⁻ from a dilute bath, whose free energy is +6 kJ/mol by ωB97M-V at 1 mol/L, from three waters round each.", "ωB97M-V": 84.2, "PBE0-D3(BJ)": 85.5, "r²SCAN-D4": 87.7, "LC-ωPBE-D3(BJ)": 95.2, "ωB97M-V in C-PCM": 82.1}, {"member": "NH₂O⁻", "note": "Associative.", "ωB97M-V": 93.0, "PBE0-D3(BJ)": 99.7, "r²SCAN-D4": 98.3, "LC-ωPBE-D3(BJ)": 112.0, "ωB97M-V in C-PCM": 87.1}, {"member": "H₂O₂, as an oxidant", "note": "Oxidation in several steps.", "ωB97M-V": 82.1, "PBE0-D3(BJ)": 81.5, "r²SCAN-D4": 65.5, "LC-ωPBE-D3(BJ)": 119.3, "ωB97M-V in C-PCM": 85.2}, {"member": "HO₂⁻, as an oxidant", "note": "Oxidation in several steps.", "ωB97M-V": 43.8, "r²SCAN-D4": 33.3, "ωB97M-V in C-PCM": 40.7}, {"member": "peracetic acid, as an oxidant", "note": "Oxidation in several steps. Its record lists a doubt.", "ωB97M-V": 72.3, "PBE0-D3(BJ)": 69.4, "r²SCAN-D4": 66.7, "LC-ωPBE-D3(BJ)": 88.9, "ωB97M-V in C-PCM": 79.9}, {"member": "H₂O₂ with HF, as an oxidant", "note": "Oxidation in several steps. Its zero leaves out the coming together of HF and H₂O₂ from a dilute bath, whose free energy is +10 kJ/mol by ωB97M-V at 1 mol/L, from three waters round each.", "ωB97M-V": 71.4, "PBE0-D3(BJ)": 78.2, "r²SCAN-D4": 66.3, "LC-ωPBE-D3(BJ)": 118.1, "ωB97M-V in C-PCM": 71.9}, {"member": "H₂O₂ with F⁻, as an oxidant", "note": "Oxidation in several steps. Its zero leaves out the coming together of F⁻ and H₂O₂ from a dilute bath, whose free energy is −6 kJ/mol by ωB97M-V at 1 mol/L, from three waters round each.", "ωB97M-V": 86.3, "PBE0-D3(BJ)": 80.0, "r²SCAN-D4": 66.9, "LC-ωPBE-D3(BJ)": 119.5, "ωB97M-V in C-PCM": 68.6}, {"member": "H₂O₂ with NH₃, as an oxidant", "note": "Oxidation in several steps. Its zero leaves out the coming together of NH₃ and H₂O₂ from a dilute bath, whose free energy is +3 kJ/mol by ωB97M-V at 1 mol/L, from three waters round each. Its record lists a doubt.", "ωB97M-V": 55.8, "PBE0-D3(BJ)": 49.6, "r²SCAN-D4": 37.7, "LC-ωPBE-D3(BJ)": 80.2, "ωB97M-V in C-PCM": 56.0}, {"member": "H₂O₂ with HCl, as an oxidant", "note": "Oxidation in several steps. Its zero leaves out the coming together of Cl⁻, H₃O⁺ and H₂O₂ from a dilute bath, whose free energy is +42 kJ/mol by ωB97M-V at 1 mol/L, from three waters round each.", "ωB97M-V": 81.9, "PBE0-D3(BJ)": 81.2, "r²SCAN-D4": 68.8, "LC-ωPBE-D3(BJ)": 116.6, "ωB97M-V in C-PCM": 80.7}, {"member": "peracetic acid with HF, as an oxidant", "note": "Oxidation in one step. Its zero leaves out the coming together of C₂H₄O₃ and HF from a dilute bath, whose free energy is +7 kJ/mol by ωB97M-V at 1 mol/L, from three waters round each.", "ωB97M-V": 76.3, "PBE0-D3(BJ)": 63.8, "r²SCAN-D4": 46.9, "LC-ωPBE-D3(BJ)": 88.0, "ωB97M-V in C-PCM": 72.9}, {"member": "H₂SO₅, as an oxidant", "note": "Oxidation in one step. Its zero leaves out the coming together of HSO₅⁻ and H₃O⁺ from a dilute bath, whose free energy is +20 kJ/mol by ωB97M-V at 1 mol/L, from three waters round each.", "ωB97M-V": 77.3, "PBE0-D3(BJ)": 67.5, "LC-ωPBE-D3(BJ)": 93.5, "ωB97M-V in C-PCM": 83.3}, {"member": "ClO⁻, as an oxidant", "note": "Oxidation in several steps.", "ωB97M-V": 38.8, "PBE0-D3(BJ)": 39.1, "r²SCAN-D4": 33.9, "ωB97M-V in C-PCM": 33.0}]}, {"quantity": "the path's highest free energy above the separate reactants at 25 °C, in kJ/mol", "methods_and_checks": ["Each cluster is a free molecule, whose name gives the bond that breaks after a dash, or as atoms 1 and 2 of its SMILES, and one step's rate isn't a film's etch rate. The functionals' values are def2-TZVPD single points by PySCF 2.15.1, in SMD water unless another continuum is named, on B3LYP-D4's structures, which a learned potential proposed, and with B3LYP-D4's vibrations. Any CCSD(T) is Psi4 1.11's DLPNO, with MP2's correction to the basis limit and ωB97M-V's solvation. The separate reactants are the cluster alone, and the etchant with its waters, each at 1 mol/L but for water, which is pure. Every method's barrier is along the path whose top is the lowest found by ωB97M-V, though it may start from a minimum beside that path, and every method's highest free energy is on that same path, which needn't be the lowest by the other methods. These calculations missed their check against measurements. ωB97M-V's barriers are 13 kJ/mol (17%) off on average for molecules in water, and order 49 of 53 clearly different pairs rightly, but its differences are about as far off as the measured ones are large. Against films' etch rates it's 27 kJ/mol (30%) off for Si, Ge and their compounds, and 44 (54%) too low for metals' oxides. It orders only 24 of 35 clear pairs of films rightly, and wrongly makes nitride faster than silica in dilute HF, and Ge slower than Si in H₂O₂.", {"for": ["OH⁻", "H₃O⁺ (hydrolysis)", "water, helped by H₃PO₄", "water, helped by NH₃", "OH⁻ with N(CH₃)₄⁺"], "about": "Water's own path also runs in such a bath, so a barrier above water's doesn't mean that this etchant slows the step."}, {"for": ["H₃O⁺ (hydrolysis)"], "about": "H₃O⁺ has to stay beside the bond, and one of its own few waters attacks, so its barrier is probably higher than in a bath. "}, {"for": ["HF with H₃O⁺", "F⁻ with NH₄⁺", "HF₂⁻ with NH₄⁺", "OH⁻ with N(CH₃)₄⁺", "H₂O₂ with HF, as an oxidant", "H₂O₂ with F⁻, as an oxidant", "H₂O₂ with NH₃, as an oxidant", "H₂O₂ with HCl, as an oxidant", "peracetic acid with HF, as an oxidant", "H₂SO₅, as an oxidant"], "about": "The etchant's parts start together, and the cost of bringing them together from a dilute bath is left out."}, {"for": ["H₂O₂, as an oxidant", "HO₂⁻, as an oxidant", "peracetic acid, as an oxidant", "H₂O₂ with HF, as an oxidant", "H₂O₂ with F⁻, as an oxidant", "H₂O₂ with NH₃, as an oxidant", "H₂O₂ with HCl, as an oxidant", "peracetic acid with HF, as an oxidant", "H₂SO₅, as an oxidant"], "about": "In our oxidations by peroxides, ωB97M-V is on average 14 kJ/mol (about 12% of the barrier) above CCSD(T) at 100 highest saddles whose O–O is over 1.7 Å, by up to 49, but on average level with it at 292 shorter ones. So a barrier with a long O–O is probably too high, and its choice between two mechanisms with unlike O–O lengths is unreliable."}, {"for": ["H₂O₂, as an oxidant", "HO₂⁻, as an oxidant", "peracetic acid, as an oxidant", "H₂O₂ with HF, as an oxidant", "H₂O₂ with F⁻, as an oxidant", "H₂O₂ with NH₃, as an oxidant", "H₂O₂ with HCl, as an oxidant", "peracetic acid with HF, as an oxidant", "H₂SO₅, as an oxidant", "ClO⁻, as an oxidant"], "about": "The products' complex is the lowest oxidised form that was found, which may lie further steps beyond the last saddle."}, {"for": ["ClO⁻, as an oxidant"], "about": "The search sought only the transfer of the oxidant's O, and not of its Cl, which may be much faster."}], "members": [{"member": "water", "ωB97M-V": 164.1, "PBE0-D3(BJ)": 159.8, "r²SCAN-D4": 158.4, "LC-ωPBE-D3(BJ)": 174.6, "ωB97M-V in C-PCM": 170.7}, {"member": "OH⁻", "ωB97M-V": 87.4, "PBE0-D3(BJ)": 92.4, "r²SCAN-D4": 90.1, "LC-ωPBE-D3(BJ)": 105.9, "ωB97M-V in C-PCM": 84.3}, {"member": "H₃O⁺ (hydrolysis)", "ωB97M-V": 181.1, "PBE0-D3(BJ)": 176.8, "r²SCAN-D4": 174.4, "LC-ωPBE-D3(BJ)": 191.1, "ωB97M-V in C-PCM": 188.6}, {"member": "HF", "ωB97M-V": 157.8, "PBE0-D3(BJ)": 156.0, "r²SCAN-D4": 150.0, "LC-ωPBE-D3(BJ)": 169.2, "ωB97M-V in C-PCM": 166.7}, {"member": "F⁻", "ωB97M-V": 142.2, "PBE0-D3(BJ)": 145.3, "r²SCAN-D4": 140.8, "LC-ωPBE-D3(BJ)": 160.3, "ωB97M-V in C-PCM": 136.0}, {"member": "HF₂⁻", "ωB97M-V": 157.1, "PBE0-D3(BJ)": 159.6, "r²SCAN-D4": 149.4, "LC-ωPBE-D3(BJ)": 173.0, "ωB97M-V in C-PCM": 163.0}, {"member": "HF with H₃O⁺", "ωB97M-V": 162.9, "PBE0-D3(BJ)": 163.5, "r²SCAN-D4": 159.9, "LC-ωPBE-D3(BJ)": 177.2, "ωB97M-V in C-PCM": 171.1}, {"member": "F⁻ with NH₄⁺", "ωB97M-V": 156.8, "PBE0-D3(BJ)": 158.1, "r²SCAN-D4": 157.3, "LC-ωPBE-D3(BJ)": 176.9, "ωB97M-V in C-PCM": 150.7}, {"member": "HF₂⁻ with NH₄⁺", "ωB97M-V": 154.7, "PBE0-D3(BJ)": 154.2, "r²SCAN-D4": 151.9, "LC-ωPBE-D3(BJ)": 170.8, "ωB97M-V in C-PCM": 156.9}, {"member": "water, helped by H₃PO₄", "ωB97M-V": 174.2, "PBE0-D3(BJ)": 162.8, "r²SCAN-D4": 160.1, "LC-ωPBE-D3(BJ)": 177.9, "ωB97M-V in C-PCM": 181.6}, {"member": "water, helped by NH₃", "ωB97M-V": 126.1, "PBE0-D3(BJ)": 117.2, "r²SCAN-D4": 114.3, "LC-ωPBE-D3(BJ)": 130.3, "ωB97M-V in C-PCM": 130.1}, {"member": "OH⁻ with N(CH₃)₄⁺", "ωB97M-V": 84.2, "PBE0-D3(BJ)": 85.5, "r²SCAN-D4": 87.7, "LC-ωPBE-D3(BJ)": 95.2, "ωB97M-V in C-PCM": 82.1}, {"member": "NH₂O⁻", "ωB97M-V": 93.0, "PBE0-D3(BJ)": 99.7, "r²SCAN-D4": 98.3, "LC-ωPBE-D3(BJ)": 112.0, "ωB97M-V in C-PCM": 87.1}, {"member": "H₂O₂, as an oxidant", "ωB97M-V": 82.1, "PBE0-D3(BJ)": 81.5, "r²SCAN-D4": 65.5, "LC-ωPBE-D3(BJ)": 119.3, "ωB97M-V in C-PCM": 85.2}, {"member": "HO₂⁻, as an oxidant", "ωB97M-V": 43.8, "r²SCAN-D4": 33.3, "ωB97M-V in C-PCM": 38.7}, {"member": "peracetic acid, as an oxidant", "ωB97M-V": 72.3, "PBE0-D3(BJ)": 69.4, "r²SCAN-D4": 66.7, "LC-ωPBE-D3(BJ)": 88.9, "ωB97M-V in C-PCM": 79.9}, {"member": "H₂O₂ with HF, as an oxidant", "ωB97M-V": 71.4, "PBE0-D3(BJ)": 78.2, "r²SCAN-D4": 66.3, "LC-ωPBE-D3(BJ)": 118.1, "ωB97M-V in C-PCM": 71.9}, {"member": "H₂O₂ with F⁻, as an oxidant", "ωB97M-V": 86.3, "PBE0-D3(BJ)": 80.0, "r²SCAN-D4": 66.9, "LC-ωPBE-D3(BJ)": 119.5, "ωB97M-V in C-PCM": 68.6}, {"member": "H₂O₂ with NH₃, as an oxidant", "ωB97M-V": 55.8, "PBE0-D3(BJ)": 49.6, "r²SCAN-D4": 37.7, "LC-ωPBE-D3(BJ)": 80.2, "ωB97M-V in C-PCM": 56.0}, {"member": "H₂O₂ with HCl, as an oxidant", "ωB97M-V": 81.9, "PBE0-D3(BJ)": 81.2, "r²SCAN-D4": 68.8, "LC-ωPBE-D3(BJ)": 116.6, "ωB97M-V in C-PCM": 80.7}, {"member": "peracetic acid with HF, as an oxidant", "ωB97M-V": 71.9, "PBE0-D3(BJ)": 63.8, "r²SCAN-D4": 46.9, "LC-ωPBE-D3(BJ)": 88.0, "ωB97M-V in C-PCM": 72.5}, {"member": "H₂SO₅, as an oxidant", "ωB97M-V": 77.3, "PBE0-D3(BJ)": 67.5, "LC-ωPBE-D3(BJ)": 93.5, "ωB97M-V in C-PCM": 83.3}, {"member": "ClO⁻, as an oxidant", "ωB97M-V": 38.8, "PBE0-D3(BJ)": 39.1, "r²SCAN-D4": 33.9, "ωB97M-V in C-PCM": 33.0}]}, {"quantity": "the free energy of the whole reaction with the neutral reagent, between separate molecules with no explicit water at 25 °C, in kJ/mol", "methods_and_checks": ["Each cluster is a free molecule, whose name gives the bond that breaks after a dash, or as atoms 1 and 2 of its SMILES, and one step's rate isn't a film's etch rate. The functionals' values are def2-TZVPD single points by PySCF 2.15.1, in SMD water unless another continuum is named, on B3LYP-D4's structures, which a learned potential proposed, and with B3LYP-D4's vibrations. Any CCSD(T) is Psi4 1.11's DLPNO, with MP2's correction to the basis limit and ωB97M-V's solvation. The separate reactants are the cluster alone, and the etchant with its waters, each at 1 mol/L but for water, which is pure.", "Against eight measured equilibria, ωB97M-V's net reactions are 28 kJ/mol (109%) too favourable for the four in which HF replaces a borate's OH, and 6 (47%) off on average for the rest.", {"for": ["HF"], "about": "Against the NBS tables (Wagman et al., J. Phys. Chem. Ref. Data 11, Suppl. 2, 1982), ωB97M-V in SMD hydrates a lone HF 14 kJ/mol (43%) too weakly, and a water 4 kJ/mol (16%) too strongly, which by itself makes the side with HF too high."}], "members": [{"member": "water", "ωB97M-V": -26.0, "PBE0-D3(BJ)": -9.1, "r²SCAN-D4": -21.6, "LC-ωPBE-D3(BJ)": -15.9, "CCSD(T)": -18.8, "ωB97M-V in C-PCM": -27.4}, {"member": "HF", "ωB97M-V": -57.8, "PBE0-D3(BJ)": -38.2, "r²SCAN-D4": -54.2, "LC-ωPBE-D3(BJ)": -46.3, "CCSD(T)": -46.0, "ωB97M-V in C-PCM": -57.6}, {"member": "H₂O₂, as an oxidant", "ωB97M-V": -440.7, "PBE0-D3(BJ)": -417.7, "r²SCAN-D4": -430.6, "LC-ωPBE-D3(BJ)": -433.0, "CCSD(T)": -446.9, "ωB97M-V in C-PCM": -440.9}, {"member": "peracetic acid, as an oxidant", "ωB97M-V": -444.1, "PBE0-D3(BJ)": -418.7, "r²SCAN-D4": -424.5, "LC-ωPBE-D3(BJ)": -437.4, "CCSD(T)": -447.5, "ωB97M-V in C-PCM": -442.3}, {"member": "H₂SO₅, as an oxidant", "ωB97M-V": -462.9, "PBE0-D3(BJ)": -439.7, "r²SCAN-D4": -445.2, "LC-ωPBE-D3(BJ)": -458.7, "CCSD(T)": -466.7, "ωB97M-V in C-PCM": -462.1}], "agreement": {"margin": 4.0, "all methods": {"on_each_member's_sign": {"agree": 5, "disagree": 0}, "on_each_pair's_order": {"agree": 9, "disagree": 1}}, "PBE0-D3(BJ) against ωB97M-V": {"on_each_member's_sign": {"agree": 5, "disagree": 0}, "on_each_pair's_order": {"agree": 9, "disagree": 0, "too_close_to_tell": 1}, "mean_difference": 21.6, "mean_absolute_difference_as_percent_of_the_mean_size": 7.6, "mean_absolute_difference_in_changes_between_members_as_percent_of_their_mean_size": 1.6}, "r²SCAN-D4 against ωB97M-V": {"on_each_member's_sign": {"agree": 5, "disagree": 0}, "on_each_pair's_order": {"agree": 9, "disagree": 0, "too_close_to_tell": 1}, "mean_difference": 11.1, "mean_absolute_difference_as_percent_of_the_mean_size": 3.9, "mean_absolute_difference_in_changes_between_members_as_percent_of_their_mean_size": 3.6}, "LC-ωPBE-D3(BJ) against ωB97M-V": {"on_each_member's_sign": {"agree": 5, "disagree": 0}, "on_each_pair's_order": {"agree": 9, "disagree": 0, "too_close_to_tell": 1}, "mean_difference": 8.04, "mean_absolute_difference_as_percent_of_the_mean_size": 2.8, "mean_absolute_difference_in_changes_between_members_as_percent_of_their_mean_size": 1.4}, "CCSD(T) against ωB97M-V": {"on_each_member's_sign": {"agree": 5, "disagree": 0}, "on_each_pair's_order": {"agree": 9, "disagree": 0, "too_close_to_tell": 1}, "mean_difference": 1.12, "mean_absolute_difference_as_percent_of_the_mean_size": 2.3, "mean_absolute_difference_in_changes_between_members_as_percent_of_their_mean_size": 3.7}, "ωB97M-V in C-PCM against ωB97M-V": {"on_each_member's_sign": {"agree": 5, "disagree": 0}, "on_each_pair's_order": {"agree": 9, "disagree": 0, "too_close_to_tell": 1}, "mean_difference": 0.24, "mean_absolute_difference_as_percent_of_the_mean_size": 0.3, "mean_absolute_difference_in_changes_between_members_as_percent_of_their_mean_size": 0.6}}}]}